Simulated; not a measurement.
{"formula": "K4Au2SbP", "space_group": "Amm2", "property": "relaxed structure and formation energy", "method": {"name": "r²SCAN+rVV10", "program": "dft"}, "notes": ["A learned potential took the relaxation's first steps, and DFT finished it. No distortion of lower symmetry was looked for, except any that an order of spins or orbitals brings, so the crystal may be unstable against one.", "The values with spin–orbit coupling rest on a further run, with no atom moved. All the others leave it out.", "The hull is built from a list of measured and predicted phases of these elements, in the same method. Most of those were relaxed by a learned potential and then loosely by DFT, which in a few left the potential's cell as it was.", "In our tests the cohesive energies of 22 transition metals missed by 0.4 eV per atom on average, and a compound carries its elements' errors in proportion.", "A label such as K1 counts that element's sites, in the structure's order.", "The formation energy is relative to bcc K, fcc Au, rhombohedral Sb and black P (measured enthalpies usually start from red P or else from white P, which lies higher).", "Our list of phases has no other structure of this formula, so none was compared.", "Without spin–orbit coupling, a narrow gap in r²SCAN+rVV10 of a compound of Sb, Te, Hg or Tl can be too wide as well as too narrow."], "values": {"formation_energy_eV_per_atom": -0.573, "energy_above_hull_meV_per_atom": 7, "cohesive_energy_eV_per_atom": 2.78, "band_gap_eV": 1.18, "gap_is_direct": false, "least_direct_gap_eV": 1.22, "density_g_per_cm3": 4.82, "volume_Å3_per_atom": 30.29, "magnetic_order": "none", "formation_energy_with_spin_orbit_eV_per_atom": -0.569, "band_gap_with_spin_orbit_eV": 1.09, "least_direct_gap_with_spin_orbit_eV": 1.12, "dimensions_of_bonding": 3, "is_polar": true, "nearest_neighbours_Å": {"Au–P": 2.39, "Au–Sb": 2.66, "K–K": 3.32, "K–P": 3.37}, "neighbours": {"K1": "7 K (1 at 3.32 and 6 at 3.83 to 4.16 Å), 4 Au (2 at 3.39 and 2 at 4.00 Å), 2 Sb at 3.43 and 3.52 Å and 2 P at 3.63 Å", "K2": "2 P at 3.37 and 3.42 Å, 7 K at 3.55 to 4.08 Å, 4 Au (2 at 3.63 and 2 at 3.72 Å) and 2 Sb at 3.71 Å", "Au": "1 P at 2.39 Å, 1 Sb at 2.66 Å, 1 Au at 2.97 Å and 8 K at 3.39 to 4.00 Å [1 more Au at 3.37 Å]", "Sb": "2 Au at 2.66 Å (79° apart) and 8 K (2 at 3.43, 2 at 3.52 and 4 at 3.71 Å)", "P": "2 Au at 2.39 Å (77° apart) and 8 K (2 at 3.37, 2 at 3.42 and 4 at 3.63 Å)"}, "lowest_mixture_of_other_formulas": [{"formula": "K2AuP", "space_group": "Cmcm", "share_of_atoms": 0.5, "formation_energy_eV_per_atom": -0.578, "structure_is_from": "the Materials Project"}, {"formula": "K2AuSb", "space_group": "Cmcm", "share_of_atoms": 0.5, "formation_energy_eV_per_atom": -0.582, "structure_is_from": "the Materials Project"}], "energy_above_that_mixture_meV_per_atom": 7}, "structure": {"cell": {"a": 6.347, "b": 10.052, "c": 7.595}, "sites": [["K", "4d", 0, 0.1654, 0], ["K", "4e", 0.5, 0.1764, 0.3121], ["Au", "4c", 0.2657, 0, 0.6799], ["Sb", "2a", 0, 0, 0.4089], ["P", "2b", 0.5, 0, 0.9266]], "relaxed_in": "r²SCAN+rVV10", "before_relaxation": {"source": "a calculated one from the Open Quantum Materials Database", "space_group": "Amm2", "cell": {"a": 6.547, "b": 10.247, "c": 7.654}, "sites": [["K", "4d", 0, 0.1685, 0], ["K", "4e", 0.5, 0.1769, 0.3097], ["Au", "4c", 0.2641, 0, 0.6776], ["Sb", "2a", 0, 0, 0.4078], ["P", "2b", 0.5, 0, 0.9184]]}}, "notes_on_the_results": {"notes": ["The relaxed crystal is itself among the listed phases, one from OQMD.", "No moments survive from a start with parallel spins.", "The band gap is indirect, from the zone-boundary point k = (0, 1, 0) to Γ. The least direct gap lies at Γ. Here k is in the reciprocal axes of the conventional cell."], "on_the_method": {"known_error": "On compounds with a large volume per atom in our tests, it missed measured formation enthalpies by 0.06 eV per atom and volumes by 1.7% on average. Its competing phases and elements may have used any of our builds. Put on one zero, their energies agreed within 0.13 meV per atom in nine of ten, but about one magnetic run in fifty ended in another state."}}, "run_times": {"relaxation_and_ground_state": ["The learned potential PET-MAD, first guess at the structure, which DFT may not use (8 atoms): 13 s on 4 vCPUs (AMD EPYC).", "r²SCAN+rVV10 single point, 3 runs (8 atoms): from 12 s (36 k-points) to 18 s (150 k-points) on 4 vCPUs (Intel Xeon), summing to 47 s.", "r²SCAN+rVV10 relaxation (8 atoms, 36 k-points, 6 steps): 19 s on 4 vCPUs (Intel Xeon).", "r²SCAN+rVV10 single point with band energies, 2 runs (8 atoms, 36 k-points): 15 s (bands at 8 k-points) and 31 s (bands at 71 k-points) on 4 vCPUs (Intel Xeon).", "r²SCAN+rVV10+SOC single point with band energies (8 atoms, 36 k-points, bands at 11 k-points): 6 s on 16 vCPUs (AMD EPYC).", "Together these used 9.9 vCPU-minutes."]}}